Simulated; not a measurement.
{"formula": "Mo3B2", "space_group": "P4/mbm", "property": "surface energy and work function", "of": {"face": "(1 0 0)", "termination": "Mo, with B at 0.36 Å beneath it as cut"}, "method": {"name": "r²SCAN on a slab", "program": "dft", "known_error": "In our r²SCAN tests, work functions were 0.2 eV too low on average and up to 0.7 (37 faces of 16 crystals), and five elements' mean surface energies within 21% of measurement; compounds' are untested."}, "notes": ["The surface stress is rough: in our test on one face of a metal, it went from 0.8 to 1.9 N/m with the mesh and the thickness.", "The cut breaks 42.3 Mo–Mo (2.72 to 3.14 Å) and 31.7 Mo–B (2.41 to 2.43 Å) bonds per nm², for the two new faces together.", "The slab is bare and stoichiometric. A learned potential (PET-OMat) chose its cut and starting positions, from which r²SCAN relaxed it. A reconstruction may have been missed, and no other thickness was tried."], "structure": {"cell": {"a": 6.01, "c": 3.145}, "sites": [["Mo", "2a", 0, 0, 0], ["Mo", "4h", 0.1729, 0.6729, 0.5], ["B", "4g", 0.3877, 0.8877, 0]], "relaxed_in": "r²SCAN", "starting_structure": "a calculated one from the Materials Project", "slab": {"atoms": 30, "thickness_A": 18.0, "surface_cell": {"a": 3.15, "b": 6.01, "gamma": 90.0}}}, "values": {"surface_energy_J_per_m2": 3.25, "work_function_eV": 4.45, "tensile_surface_stress_averaged_over_directions_N_per_m": 3.8, "outer_atoms_move_out_from_slab_middle_A": {"Mo": -0.21}}, "ground_state": {"method": "r²SCAN", "program": "dft", "energy_above_hull_meV_per_atom": 21, "magnetic_order": "none"}, "run_times": {"this_property": ["The learned potential PET-OMat, first guess at the structure, which DFT may not use (10 atoms): 9 s on 4 vCPUs (Intel Xeon).", "The learned potential PET-OMat, screening and relaxations of candidate slabs, 3 runs (at most 112 atoms): from 41 s (1 face) to 2.4 min (11 faces) on 16 vCPUs, summing to 3.8 min.", "r²SCAN relaxation in a fixed cell, 4 runs (cell with vacuum): from 1.9 min (30 atoms, 72 k-points, 5 steps) to 7.7 min (60 atoms, 30 k-points, 6 steps) on 16 vCPUs (AMD EPYC), summing to 16 min.", "r²SCAN single point, 8 runs: from 7 s (10 atoms, 1,782 k-points) to 2.8 min (60 atoms, 63 k-points, cell with vacuum) on 16 vCPUs, summing to 5.7 min.", "Together these used 6.9 vCPU-hours.", "These runs were for 4 cuts of its faces together."]}}